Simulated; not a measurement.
{"material": "amorphous Si₇₅H₁₆O₉ at 2.196 g/cm³", "family": "covalent amorphous films", "design": {"base": "Si", "second": "O", "second_percent": 9, "third": "H", "third_percent": 16, "fourth": null, "fourth_percent": 0, "packing": 96}, "nominal_atomic_percent": {"H": 16.0, "O": 9.0, "Si": 75.0}, "method": "One cell of this glass, which learned potentials quenched from the melt and DFT then relaxed. One cell's values scatter about the glass's. Springs hindered gas molecules from forming while it was hot, and O from bonding to C or H. The density is an input. So fast a quench leaves far more dangling bonds than a real film has, and the composition may really crystallise or unmix. VASP then calculated the cells in r²SCAN+rVV10 at one k-point, without spin. A cell counts as relaxed if no force is over 0.15 eV/Å. A learned potential proposes how the ions follow a strain or a field, and directions in which it slides are pinned. That can leave one cell's modulus a fifth too high. The moduli are Voigt's averages, an upper bound. Neighbours are counted within 0.4 Å of the sum of their covalent radii but not across four-membered rings, and their means are over the atoms other than hydrogen. The mean bond length averages each kind of bond's median, and leaves out bonds to hydrogen. The formation energy is from the elements' crystals and molecules, whose runs had their own cutoff and k-meshes, with no correction. The electrons' responses are plain r²SCAN's. The spectrum is of independent electrons on a finer mesh, with the empty bands raised by HSE06's shift. The index is at 633 nm, from ε∞ in a finite field, with that spectrum's dispersion. A defect's absorption can pull a cell's index below √ε∞.", "check_against_measurements": {"summary": "Against measurements on deposited films, at their measured densities, this method's mean error, and its root-mean-square error in a change, were: Young's modulus 15% high and 31% (9 cases, and 4 with no value); index 31% high and 76% (10 cases, and 7 with no value); dielectric constant κ 4% low and 23% (13 cases, and 1 with no value). Over amorphous materials of all sorts, they were 1% high and 2% for 50 bond lengths, and 1% high and 13% for 53 coordination numbers. The index did no better than predicting no change. No formation energy or thermal conductivity was compared.", "properties": {"Young's modulus": {"bar": "missed, with an error in a change of 31%, against a bar of 22% and 143% for predicting no change", "least_change_taken_as_resolved": "37%"}, "dielectric constant κ": {"bar": "missed, with an error in a change of 23%, against a bar of 15% and 40% for predicting no change", "least_change_taken_as_resolved": "27%"}, "mean bond length": {"bar": "missed, with an error in a change of 2.7% among films, against a bar of 2% and 22% for predicting no change", "least_change_taken_as_resolved": "4%"}, "mean coordination number": {"bar": "missed, with an error in a change of 13% (15% among films), against a bar of 10% and 69% for predicting no change", "least_change_taken_as_resolved": "17%"}}, "failed": {"refractive index": "an error in a change of 76%, against a bar of 3.5% and 18% for predicting no change"}}, "atoms_in_the_cell": {"H": 18, "O": 10, "Si": 84}, "density_g_per_cm3": 2.196, "youngs_modulus_gpa": 96.542, "mean_coordination": 3.766, "mean_bond_length_angstrom": 2.265, "formation_energy_ev_per_atom": -0.185, "pressure_gpa": 1.196, "static_dielectric_constant": 11.171, "refractive_index": 3.732, "bulk_modulus_gpa": 58.368, "shear_modulus_gpa": 39.427, "electronic_dielectric_constant": 10.034, "hse06_gap_between_levels_at_gamma_ev": 1.387, "failures": [], "structure_from_the_learned_potential": {"cubic_cell_side_angstrom": 12.426, "positions_angstrom": {"H": [[8.636, 10.602, 8.635], [8.717, 9.31, 9.892], [1.587, 2.727, 11.018], [10.0, 6.103, 8.268], [8.829, 6.94, 10.231], [1.992, 0.098, 6.314], [4.437, 6.713, 0.022], [11.066, 7.9, 8.054], [1.806, 2.391, 5.795], [5.675, 9.999, 9.817], [10.931, 10.234, 9.483], [10.824, 5.493, 10.734], [7.916, 5.062, 10.012], [11.607, 7.566, 11.767], [0.779, 10.111, 7.068], [7.906, 11.467, 5.203], [6.408, 5.607, 11.379], [2.608, 6.615, 11.655]], "O": [[6.086, 6.957, 8.597], [4.697, 5.04, 9.981], [3.158, 9.474, 8.063], [1.558, 8.99, 10.137], [3.77, 7.545, 9.75], [3.888, 5.965, 7.683], [5.715, 9.338, 7.394], [5.715, 7.256, 5.932], [1.647, 7.334, 8.147], [7.954, 7.927, 7.033]], "Si": [[6.071, 0.959, 2.771], [11.376, 5.075, 1.325], [9.505, 0.43, 10.583], [9.271, 6.926, 3.926], [11.15, 3.359, 2.857], [4.487, 12.303, 7.582], [6.617, 2.672, 8.723], [8.585, 12.081, 8.498], [9.623, 2.765, 11.181], [0.015, 11.04, 12.346], [11.307, 11.365, 10.38], [11.064, 7.938, 6.566], [9.863, 4.684, 7.874], [11.803, 1.29, 1.972], [9.975, 0.297, 6.678], [2.663, 11.992, 3.717], [5.659, 11.264, 10.61], [4.314, 4.229, 0.864], [11.53, 9.617, 1.567], [1.396, 4.161, 8.37], [5.728, 4.351, 4.636], [4.288, 10.089, 7.06], [0.538, 0.893, 12.276], [5.575, 7.54, 2.852], [9.95, 10.578, 3.131], [4.703, 7.982, 0.714], [2.776, 9.277, 0.87], [4.645, 6.356, 9.06], [3.893, 3.69, 3.169], [0.995, 1.151, 5.938], [8.661, 1.991, 5.68], [6.889, 8.468, 12.366], [1.892, 10.071, 11.351], [7.385, 6.861, 1.539], [11.2, 11.314, 4.967], [1.787, 8.695, 4.441], [8.839, 3.422, 2.624], [1.147, 4.121, 10.762], [10.955, 5.979, 5.205], [6.569, 1.597, 0.533], [6.481, 5.103, 0.338], [2.874, 0.746, 0.103], [7.869, 5.041, 3.967], [3.381, 11.769, 10.791], [6.475, 2.791, 6.359], [8.672, 8.243, 10.911], [8.478, 3.791, 9.49], [4.542, 2.327, 11.98], [5.608, 11.256, 2.016], [5.784, 9.692, 3.688], [8.309, 0.012, 0.112], [11.359, 4.331, 11.504], [4.825, 6.448, 4.826], [7.987, 10.147, 4.499], [11.81, 1.401, 7.61], [10.457, 8.217, 0.051], [2.503, 6.567, 5.094], [2.611, 0.457, 8.942], [6.829, 10.729, 0.146], [6.386, 0.324, 8.895], [8.05, 3.373, 0.438], [2.27, 6.034, 7.344], [4.43, 1.731, 6.235], [3.145, 2.612, 8.172], [3.343, 11.436, 1.602], [12.274, 4.138, 4.794], [0.339, 0.559, 9.612], [2.534, 8.355, 9.037], [9.661, 0.196, 2.055], [9.713, 6.709, 1.646], [6.362, 7.858, 7.26], [8.233, 1.392, 3.49], [11.878, 3.668, 7.179], [9.199, 4.329, 5.726], [8.913, 8.427, 5.767], [1.044, 6.006, 1.797], [1.861, 4.854, 3.7], [3.663, 10.097, 4.792], [0.39, 0.232, 3.875], [2.369, 5.355, 12.381], [4.689, 3.366, 9.791], [4.039, 1.481, 3.929], [1.071, 8.359, 2.214], [0.106, 9.582, 5.848]]}}, "structure_relaxed_by_dft": {"cubic_cell_side_angstrom": 12.426, "positions_angstrom": {"H": [[8.59, 10.583, 8.621], [8.676, 9.24, 9.831], [1.656, 2.73, 11.012], [10.044, 6.1, 8.275], [8.824, 6.868, 10.25], [2.001, 0.125, 6.344], [4.414, 6.721, 0.031], [11.171, 7.858, 8.088], [1.773, 2.422, 5.759], [5.707, 10.031, 9.803], [10.862, 10.211, 9.52], [10.844, 5.485, 10.716], [7.942, 5.068, 9.998], [11.614, 7.581, 11.748], [0.763, 10.175, 7.081], [7.871, 11.485, 5.197], [6.433, 5.638, 11.31], [2.605, 6.65, 11.634]], "O": [[6.081, 6.943, 8.598], [4.655, 5.041, 10.01], [3.175, 9.481, 8.064], [1.56, 9.012, 10.129], [3.763, 7.546, 9.749], [3.88, 5.946, 7.695], [5.746, 9.349, 7.418], [5.661, 7.298, 5.947], [1.65, 7.348, 8.138], [7.955, 7.879, 7.014]], "Si": [[6.066, 0.954, 2.785], [11.346, 5.062, 1.325], [9.486, 0.423, 10.58], [9.344, 6.982, 3.907], [11.135, 3.346, 2.863], [4.465, 12.3, 7.558], [6.617, 2.695, 8.733], [8.55, 12.064, 8.492], [9.635, 2.749, 11.177], [0.003, 11.018, 12.35], [11.281, 11.348, 10.39], [11.089, 7.92, 6.6], [9.868, 4.687, 7.87], [11.793, 1.289, 1.953], [9.973, 0.288, 6.682], [2.676, 11.99, 3.742], [5.661, 11.284, 10.622], [4.315, 4.254, 0.831], [11.479, 9.608, 1.563], [1.394, 4.148, 8.371], [5.754, 4.362, 4.639], [4.314, 10.088, 7.061], [0.566, 0.858, 12.263], [5.576, 7.496, 2.857], [9.91, 10.586, 3.126], [4.702, 7.982, 0.726], [2.766, 9.261, 0.891], [4.638, 6.35, 9.069], [3.918, 3.71, 3.133], [0.997, 1.164, 5.931], [8.702, 2.011, 5.672], [6.889, 8.471, 12.381], [1.896, 10.057, 11.365], [7.373, 6.831, 1.518], [11.183, 11.314, 4.959], [1.777, 8.685, 4.45], [8.818, 3.469, 2.635], [1.151, 4.109, 10.768], [11.029, 6.025, 5.159], [6.568, 1.618, 0.557], [6.485, 5.105, 0.264], [2.892, 0.755, 0.145], [7.895, 5.102, 4.007], [3.389, 11.779, 10.828], [6.503, 2.814, 6.367], [8.638, 8.199, 10.881], [8.498, 3.786, 9.483], [4.546, 2.324, 11.996], [5.603, 11.244, 2.036], [5.778, 9.66, 3.695], [8.289, 0.022, 0.104], [11.354, 4.319, 11.504], [4.806, 6.445, 4.85], [7.976, 10.144, 4.523], [11.818, 1.378, 7.628], [10.438, 8.203, 0.017], [2.481, 6.548, 5.092], [2.619, 0.422, 8.946], [6.821, 10.734, 0.163], [6.358, 0.344, 8.884], [8.062, 3.386, 0.433], [2.261, 6.032, 7.348], [4.451, 1.75, 6.228], [3.166, 2.604, 8.186], [3.335, 11.429, 1.624], [12.288, 4.139, 4.787], [0.342, 0.515, 9.613], [2.536, 8.366, 9.032], [9.643, 0.213, 2.053], [9.685, 6.706, 1.617], [6.365, 7.854, 7.269], [8.229, 1.419, 3.494], [11.879, 3.635, 7.179], [9.266, 4.346, 5.701], [8.931, 8.434, 5.79], [1.022, 6.005, 1.793], [1.869, 4.839, 3.682], [3.664, 10.085, 4.802], [0.387, 0.218, 3.874], [2.367, 5.385, 12.361], [4.692, 3.371, 9.819], [4.038, 1.502, 3.92], [1.035, 8.356, 2.22], [0.106, 9.6, 5.867]]}}, "run_times": ["melt and quenches on learned NEPs in LAMMPS, and an anneal on PET-MAD-S 1.6, 6 runs (112 atoms): 8,024 to 8,156 s each on 4 vCPUs (AMD EPYC).", "r²SCAN+rVV10 relaxation in VASP, 6 runs (112 atoms): 428 to 1,404 s each on 16 vCPUs (AMD EPYC).", "r²SCAN response to a field in VASP, 3 runs (112 atoms): 1,863 to 3,261 s each on 16 vCPUs (AMD EPYC).", "r²SCAN+rVV10 force constants in VASP, 3 runs (112 atoms): 848 to 1,736 s each on 16 vCPUs (AMD EPYC, Intel Xeon).", "r²SCAN+rVV10 elastic constants in VASP, 6 runs (112 atoms): 836 to 2,418 s each on 16 vCPUs (AMD EPYC, Intel Xeon).", "HSE06 levels in VASP, 4 runs (112 atoms): 172 to 240 s each on 16 vCPUs (AMD EPYC, Intel Xeon).", "r²SCAN optical spectrum in VASP, 4 runs (112 atoms): 813 to 1,679 s each on 16 vCPUs (AMD EPYC).", "r²SCAN response to a field in VASP, with no result: 189 s on 16 vCPUs (AMD EPYC)."]}